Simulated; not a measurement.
{"formula": "Sr2ZnN2", "space_group": "I4/mmm", "property": "point defect", "of": {"defect": "La on Sr's site"}, "method": {"name": "HSE06 supercell at one k-point, with the atoms held where r²SCAN left them after a search in PBEsol, and corrected for its size", "program": "VASP 6.6.1, with our DFT code for the band gap and the permittivities, and pydefect 0.10.1 for the correction", "known_error": "Twenty donors' levels were 0.13 eV from measured ones on average, but the eight deeper than 0.1 eV were 0.3 off and the worst 1.2."}, "notes": ["Charges from +1 to −1 were calculated, in a supercell of 60 atoms whose images lie 10.9 Å apart. There, at one mean-value k-point, away from Γ, VASP relaxed ten defect structures with PBEsol, and then, with r²SCAN, the best at each charge that the defect held. A relaxation stops, often at its first step in the second functional, once it is predicted to gain under 4 meV more in the first or 8 meV in the second, and that gain is counted. One that runs out of steps may have up to 50 meV left. The size correction (after Kumagai and Oba) uses a static permittivity of 15.4.", "Only the nearest neighbours are listed, so longer bonds may be left out.", "The remaining notes are on the crystal's structure and ground state.", "The gap in r²SCAN is typically 20 to 30% too narrow, by our tests."], "caution": "Some of these results are doubtful; see the notes after them.", "values": {"host_band_gap_eV": 1.67, "stable_charges": [1, 0], "further_charges_may_be_stable": true, "transition_levels": [{"charges": "+1/0", "above_valence_band_eV": null, "below_conduction_band_eV": null}]}, "structure": {"cell": {"a": 3.853, "c": 12.773}, "sites": [["Sr", "4e", 0, 0, 0.3415], ["Zn", "2a", 0, 0, 0], ["N", "4e", 0, 0, 0.1425]], "relaxed_in": "r²SCAN", "starting_structure": "a measured one from the Crystallography Open Database"}, "ground_state": {"method": "r²SCAN", "program": "our DFT code", "energy_above_hull_meV_per_atom": 0, "magnetic_order": "none"}, "notes_on_the_results": {"notes": ["VASP then ran HSE06 on two of the defect's structures and on the perfect cell, with the atoms held. Those are the states that were stable in r²SCAN or might become so, with any other spin that lay lowest in PBEsol but that neither of the two could hold, and the hybrid hasn't tested any other charge. The valence-band top is the perfect cell's highest level, moved by r²SCAN's step from its k-point to the true top, and the gap of 1.7 eV is HSE06's by our DFT code.", "As the Fermi level rises through the gap, the defect's charge goes from +1 to 0. (+1/0) isn't settled: at a charge of 0, the search for a trapped electron found only one that has at most a quarter of its orbital on any one atom, and whose depth this method can't give. It isn't known whether the defect can turn negative.", "Counting from the valence-band top, the study from r²SCAN's energies, in the same gap, has (+1/0) not settled.", "At a charge of +1, it has 5 N at 2.36 to 2.64 Å, where Sr had 5 N at 2.54 to 2.73 Å.", "Where La has a partly filled d or f shell, its levels are less sure, since its structures and spins come from semilocal functionals, and a hybrid too can misplace such a shell. At a charge of −1 the extra electrons spread widely from each of the search's usual starting structures that settled in PBEsol, whose conduction band lies too low. So four distorted starting structures were relaxed again at a k-point where that band lies 0.09 eV higher. None gave a settled structure with those electrons localised in the gap. A DX centre isn't ruled out.", "These further numbers aren't settled. By HSE06's own states, at +1 and 0, (+1/0) lies 0.06 eV inside the conduction band. The energy of an electron in a wide orbital depends on the cell. At its one k-point, the perfect crystal's lowest empty level lies 0.45 eV above the conduction-band bottom, and the electron gains up to 0.11 eV by exchange with itself."]}, "run_times": {"this_property": ["Our DFT code, r²SCAN single point (5 atoms, 100 k-points): 5 s on 4 vCPUs (AMD EPYC).", "Our DFT code, HSE06 single point with band energies (5 atoms, 147 k-points, bands at 3 k-points): 39 s on 16 vCPUs (AMD EPYC).", "Our DFT code, r²SCAN single point with band energies (5 atoms, 243 k-points, bands at 4 k-points): 7 s on 4 vCPUs (AMD EPYC).", "Our DFT code, r²SCAN DFPT Γ-point phonons, permittivity and Born charges with their ground state (5 atoms, 243 k-points, further k-points of its own for the field's response): 18 s on 16 vCPUs (AMD EPYC).", "pydefect, finite-size charge corrections, 17 runs: 2 to 5 s each on 4 vCPUs, summing to 46 s.", "Its runs, timed or not, include those on the perfect crystal, and the semilocal search for the defect's structures."]}}